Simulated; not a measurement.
{"formula": "AgBiSn2Te4", "space_group": "P2/m", "property": "optical response and colour of a metal", "method": {"name": "r²SCAN+rVV10", "program": "dft", "known_error": "In our tests on 21 metals, its reflectance near 633 nm missed the measured one by 4 percentage points in the median, but by 19 to 28 in copper, TiN and AuAl₂, and in an earlier test by 38 in VN."}, "notes": ["The spectrum is that of independent particles, without local fields or spin–orbit coupling. The free electrons' damping isn't calculated, but taken as 0.1 eV. The transitions between bands are smeared by 0.1 eV, and their lifetimes, which would smooth peaks and dips, are left out.", "A reflectance is a flat surface's at normal incidence, and the colour is that of its mirror reflection in daylight. They and ε are means over polarisations. The film is free-standing and has that mean ε, and the sunlight is AM1.5G. The sphere is far smaller than the wavelength, and a value for a range is a mean over photon energy. The dip is the lowest clear local minimum from 390 to 750 nm, and its place is only rough.", "The lowest plasmon is taken as the first energy at which ε₁ rises through zero with an ε₂ under 2, or under 5 if that zero is sharp. The strongest peak of energy loss can lie far higher. Over 8 eV ε₁ often grazes zero, so the plasmon can be many eV wide, and another zero could have counted. Its energy hasn't been tested against measurement.", "The remaining notes are on the crystal's structure and ground state.", "r²SCAN+rVV10 puts Cu's and Ag's filled d levels too high, so such a compound's gap is typically 0.6 to 1.1 eV too narrow, and can close."], "values": {"unscreened_plasma_energy_of_free_electrons_eV": 1.89, "least_unscreened_plasma_energy_over_polarisations_eV": 1.35, "polarisation_of_plasmon_and_onset": "in the direction in which the crystal conducts best", "lowest_plasmon_eV": 15.13, "interband_onset_eV": null, "reflectance_percent": {"450 nm": 66, "550 nm": 61, "633 nm": 66, "650 nm": 67}, "permittivity_at_633_nm": {"ε1": -9.4, "ε2": 31}, "dip_in_reflectance": {"wavelength_nm": 540, "reflectance_percent": 60}, "interband_ε2": {"0.5 eV": 29, "0.75 eV": 57, "1 eV": 60, "1.25 eV": 67, "1.5 eV": 46, "2 eV": 29, "3 eV": 16, "5 eV": 3.0}, "plasmonic_quality_−ε1/ε2_at_633_nm": 0.3, "colour_CIELAB": {"L*": 83, "a*": 4, "b*": -3, "C*": 5}, "sunlight_absorbed_by_an_opaque_piece_percent": 34, "daylight_through_a_10_nm_film_percent": 16, "width_of_hyperbolic_range_eV": 0.0, "absorption_of_a_small_sphere_in_water_um2_per_um3": {"400 to 700 nm": 10, "700 to 1350 nm": 2.7}, "mean_interband_ε2_from_800_to_2500_nm": 56}, "structure": {"cell": {"a": 7.591, "b": 4.447, "c": 7.604, "beta": 109.39}, "sites": [["Ag", "1a", 0, 0, 0], ["Bi", "1f", 0, 0.5, 0.5], ["Sn", "1e", 0.5, 0.5, 0], ["Sn", "1g", 0.5, 0, 0.5], ["Te", "2m", 0.2454, 0, 0.76], ["Te", "2n", 0.2414, 0.5, 0.2392]], "relaxed_in": "r²SCAN+rVV10", "starting_structure": "a calculated one from the Alexandria database"}, "ground_state": {"method": "r²SCAN+rVV10", "program": "dft", "energy_above_hull_meV_per_atom": 38, "magnetic_order": "none"}, "notes_on_the_results": {"notes": ["The free electrons' plasma energy is 1.89 eV (2.2 along b, 2.0 at 47° from c and 1.4 at 28° from a). The plasmon is given for light polarised in the direction in which the crystal conducts best. That polarisation's ε₁ first rises through zero at 0.25 eV, but with an ε₂ of 50 that is too damped to count as a plasmon. The lowest zero that is sharp, or has little loss, is the plasmon at 15.13 eV.", "Up to 8 eV, the mean ε₂ of the transitions between bands has local peaks of 68 at 1.2 eV and 5.2 at 6.7 eV. For light polarised in the direction in which the crystal conducts best, the ε₂ of the transitions between bands is already over 1 at 0.3 eV, the lowest energy that is looked at, so no onset is given. A clear window, in which it stays under 1 just above the plasmon, is looked for only where the plasmon lies under 5 eV.", "The absorption of a small sphere of it in water has no strong, clear peak between 0.5 and 5 eV, but rises to 173 μm² per μm³ by 5 eV. The sphere's plasmon needs ε₁ near −3.5 and a small ε₂.", "From 5.93 eV to 6.32 eV, ε₁ is negative for one polarisation and positive for another, and that is the widest of several such stretches. But to count as hyperbolic it has to be larger in size than ε₂ in both, and no such range is 0.05 eV wide. Within that stretch it comes nearest at 6.17 eV, where ε is −0.48 + 3.3i at 35° from a and 0.49 + 3.4i at 54° from c.", "The remaining notes are on the crystal's structure and ground state.", "Spin–orbit coupling takes the ground state's density of states at the Fermi level from 0.12 to 0.19 per eV per atom."]}, "run_times": {"this_property": ["r²SCAN+rVV10 single point with independent-particle optics (8 atoms, 250 k-points, 132 bands, k·p interpolation between the k-points): 40 s on 16 vCPUs (AMD EPYC)."]}}